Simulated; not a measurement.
{"formula": "SrCu2F11", "space_group": "I4/mcm", "property": "lattice thermal conductivity", "of": {"temperature_K": 300}, "method": {"name": "harmonic phonons by finite displacements in r²SCAN", "program": "Our DFT code for the forces and phonopy 4.13 for the interpolation, with our own scripts for the force constants and sums", "known_error": "In our tests of r²SCAN, 11 of 136 crystals with a measured structure had an imaginary mode, and in 7 crystals whose lowest mode was at 20i to 73i cm⁻¹, VASP's lay within 9 cm⁻¹ of it."}, "notes": ["Wavevectors q are in the reciprocal axes of the conventional cell.", "The remaining notes are on the crystal's structure and ground state.", "DFT overbinds the F₃⁻ ion. In our test of the free ion, F⁻ and F₂ bind by 1.03 eV in CCSD(T), but by 1.76 in r²SCAN and 1.24 in HSE06. So a crystal that holds it can seem more stable than it is, by about that difference for each ion. In our tests on three salts of Br₃⁻ and I₃⁻, which are measured from the solid halogens, r²SCAN and HSE06 differed by under 0.1 eV, against 0.6 to 0.7 for those of F₃⁻.", "r²SCAN can choose the wrong magnetic order, or give one to a crystal that really has none."], "caution": "The crystal's structure or ground state is in some doubt; see the notes after the results.", "values": {"conductivity_W_per_m_K": null}, "structure": {"cell": {"a": 8.954, "c": 10.492}, "sites": [["Sr", "4a", 0, 0, 0.25], ["Cu", "8h", 0.2057, 0.7057, 0], ["F", "4d", 0, 0.5, 0], ["F", "8h", 0.3579, 0.8579, 0], ["F", "32m", 0.101, 0.2054, 0.382]], "relaxed_in": "r²SCAN", "starting_structure": "a calculated one from the Alexandria database"}, "ground_state": {"method": "r²SCAN", "program": "our DFT code", "energy_above_hull_meV_per_atom": 115, "magnetic_order": "antiferromagnetic"}, "notes_on_the_results": {"notes": ["No conductivity was calculated, since the Boltzmann equation needs every phonon to be real.", "There are imaginary modes at 4 of the 4 wavevectors that were calculated. The lowest calculated mode is 290i cm⁻¹ at q = (1/2, 1/2, 0). It has 99% of its kinetic energy on F, and moves the atoms mostly perpendicular to c. F moves furthest. So the crystal, as calculated, would distort at 0 K.", "The remaining notes are on the crystal's structure and ground state.", "Without a U, the gap in r²SCAN of a compound with moments on an open d shell can be several times too narrow."]}, "run_times": {"this_property": ["Our DFT code, r²SCAN single point, 56 runs (spin-polarised): from 23 s (28 atoms, 4×4×4 k-mesh) to 6.7 min (56 atoms, 32 k-points) on 16 vCPUs, summing to 2.3 h.", "Our DFT code, PBEsol+U single point (28 atoms, 3×3×3 k-mesh, spin-polarised): 35 s on 4 vCPUs (Intel Xeon).", "Our DFT code, PBEsol+U relaxation, 2 runs (28 atoms, spin-polarised): 93 s (6×6×6 k-mesh, 2 steps) and 4.8 min (5×5×5 k-mesh, 11 steps) on 16 vCPUs (Intel Xeon).", "Our DFT code, PBEsol+U single point with band energies (28 atoms, 6×6×6 k-mesh, bands at 95 k-points, spin-polarised): 35 s on 16 vCPUs (AMD EPYC).", "phonopy, phonon spectrum and thermal properties from given force constants (28 atoms): 3 s on 4 vCPUs (AMD EPYC).", "phonopy, phonon density of states from given force constants (28 atoms): 2 s on 4 vCPUs (AMD EPYC).", "Together these used 39 vCPU-hours."]}}